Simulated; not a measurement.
{"step": "SiH2* → SiH* + H*", "face": "NiSi(111)", "about": "Part of a network of reactions for the thermal atomic layer deposition of NiSi on itself. The slab was cut from the crystal at rev-vdW-DF2's lattice (a = 5.156, b = 3.364, c = 5.600 Å), and is 8.2 Å thick, with its lowest 57% of atoms held and Ni and Si outermost. In rev-vdW-DF2 it had the lowest surface energy, by only 1 to 3%, of 39 endings of 9 low-index faces that aren't polar, each in its smallest cell, at chemical potentials midway between those of the film's equilibria with its two neighbouring solids. In rev-vdW-DF2's tests of this slab with Cl, CO and an adatom, a finer k-mesh than the energies' moved an energy of adsorption by up to 0.01 eV (0.8%), a wider cell (where the site was the same) by 0.009 eV (0.7%), and more held layers by 0.03 eV (2.3%), where the percentages are of those energies' mean size.", "method": "Plane-wave PAW DFT in our DFT code. rev-vdW-DF2 made the structures and vibrations, from starts that learned potentials proposed, and r²SCAN+rVV10, optB88-vdW and RPBE are single points on those structures. optB88-vdW is close kin to rev-vdW-DF2, so their agreement shows little, and RPBE has no dispersion, so it binds large fragments too weakly. A star marks what is adsorbed. Each fragment is alone in its cell on a clean face, where a film that grows is crowded and rough. Energies are electronic, with no zero-point energy unless they say so. The slab is Ni42Si48, with its lowest 51 atoms held, in a cell of 1.16 nm² by 25 Å, with a dipole correction. Its k-mesh is 2×2 shifted for structures and 3×3 shifted for energies, which are extrapolated from a Gaussian smearing of 0.2 eV. Each energy had a search for lower electronic states. rev-vdW-DF2's also tested for a magnet, and the other methods have spin only where it found one. Wavenumbers are with the slab held still, so by the reduced mass the stretch of a bond to one of its atoms is too low, by up to about half where that atom is much the lighter. Reactants and products are each at their lowest found, and apart, from runs that aren't among those timed here. Atoms count as bonded within 1.22 times the sum of their covalent radii plus 0.1 Å, and hollows of different stacking aren't told apart.", "search": "The learned potential PET-MAD began 18 scans and 40 guesses with the bonds half made, and refined the lowest, which it also tried at 24 other places. Another learned potential climbed from 32 copies of the lowest tops. DFT tried 2 of the lowest paths, and a lower one may exist. Moves between sites and conformers are taken to be faster than the step. One calculator jumped between all these structures, which is the likely cause of any warning on its trajectory's energy.", "known_errors": ["Against 15 barriers of small molecules on Ru, Rh, Ir and NiAl, derived from measurements (three are those of functionals that match molecular beams, one of them RPBE), the mean absolute error was 0.41 eV (46% of the mean size) in rev-vdW-DF2, 0.50 (55%) in r²SCAN+rVV10, 0.35 (39%) in optB88-vdW and 0.16 (18%) in RPBE. On average rev-vdW-DF2 put the 7 from the gas 0.56 eV (77%) too low, the 5 splittings on the surface 0.29 eV (31%) too low and the 3 recombinations 0.28 eV (22%) too high. In rev-vdW-DF2, 29 differences between them of over 0.2 eV (0.87 on average) were 58% off, and 86% had the right sign. So rev-vdW-DF2 missed our pass mark (0.2 eV and 25%, with differences under 50% off and 85% right in sign). RPBE met it. Trends between faces are barely tested. No measured case had a halogen, a precursor or a large ligand, or was on Mo or a silicide.", "A random 162 steps were searched again on PET-MAD alone, about three times as hard and from another seed. In rev-vdW-DF2 its top was over 0.1 eV lower (about 14% of a typical barrier) in 24, and that much higher in 11. Only 10 of the lower ones were converged saddles that lead to the products, and those were at most 0.5 eV lower.", "As a test of the program alone, VASP made r²SCAN+rVV10 single points on the same structures for 1099 steps of smaller fragments without spin. Its barriers differed from our DFT code's by a mean 0.004 eV (0.6% of their mean size), and by at most 0.03."], "outcome": "The top is a saddle that was converged on DFT's forces, with a negative curvature along its mode. DFT relaxations from its two sides gave the structures before and after it. Those could stop at 0.05 eV/Å, so either may be a shelf and no true minimum.", "top_above_the_reactants_eV": {"rev-vdW-DF2": 0.3, "r²SCAN+rVV10": 0.25, "optB88-vdW": 0.41, "RPBE": 0.34, "range": "0.16 eV, 49% of their mean size (0.16 eV without RPBE)"}, "reaction_energy_eV": {"rev-vdW-DF2": -0.92, "r²SCAN+rVV10": -1.16, "optB88-vdW": -0.81, "RPBE": -0.87, "range": "0.35 eV, 37% of their mean size (0.35 eV without RPBE)", "signs": "agree"}, "rates": {"about": "By transition-state theory, at kT/h over the highest in free energy of the top and the two sides, with no tunnelling, diffusion or count of equivalent paths. Where two fragments meet, a constant is per site, and is to be multiplied by both coverages. The adsorbate's atoms vibrate harmonically on a rigid slab, with imaginary modes and those under 50 cm⁻¹ raised to that, which understates the entropy of what is loosely bound.", "°C": [200, 300, 400], "forward": {"rev-vdW-DF2_zero_point_change_to_the_top_eV": -0.04, "rev-vdW-DF2_prefactor_over_the_top_at_300_°C_per_s": "2.2e+12", "log10_rate_constant_per_s": {"rev-vdW-DF2": [9.5, 10.0, 10.4], "r²SCAN+rVV10": [10.1, 10.5, 10.8], "optB88-vdW": [8.3, 9.0, 9.5], "RPBE": [9.1, 9.6, 10.1], "range": [1.8, 1.5, 1.3], "range_without_RPBE": [1.8, 1.5, 1.3]}}, "backward": {"rev-vdW-DF2_zero_point_change_to_the_top_eV": -0.03, "rev-vdW-DF2_prefactor_over_the_top_at_300_°C_per_s": "4.5e+12", "log10_rate_constant_per_s": {"rev-vdW-DF2": [-0.1, 2.1, 3.7], "r²SCAN+rVV10": [-2.1, 0.5, 2.3], "optB88-vdW": [-0.1, 2.1, 3.7], "RPBE": [-0.1, 2.2, 3.7], "range": [2.0, 1.7, 1.4], "range_without_RPBE": [2.0, 1.6, 1.4]}}}, "in_rev-vdW-DF2": {"apart": {"SiH2*": "Si to 2 Si", "H*": "H to 1 Si", "SiH*": "Si to 2 Ni and 3 Si"}, "along_the_path": {"before": {"eV_against_the_top_on_the_structures_mesh": -0.13, "parting_Si1–H3_Å": 1.51, "bonded": "Si to 1 Ni and 3 Si"}, "top": {"eV_against_the_top_on_the_structures_mesh": 0.0, "parting_Si1–H3_Å": 1.81, "bonded": "Si to 1 Ni and 3 Si; H to 1 Si"}, "after": {"eV_against_the_top_on_the_structures_mesh": -0.12, "parting_Si1–H3_Å": 2.52, "bonded": "Si to 1 Ni and 3 Si; H to 1 Si"}}, "at_the_top": {"bonds_to_the_slab_Å": {"Si1–Ni(s)": [2.31], "Si1–Si(s)": [2.4, 2.47, 2.51], "H3–Si(s)": [1.64]}, "own_bonds_Å": {"Si1–H2": 1.5, "Si1–H3": 1.81}, "bader_charge_e": -0.29, "bader_charges_e": {"Si1": 0.97, "H2": -0.6, "H3": -0.67}, "work_function_eV": {"clean": 4.92, "with_it": 4.83}, "d_band_centre_of_the_bonded_atoms_when_clean_eV": -1.9, "largest_move_of_a_slab_atom_Å": 0.78, "wavenumbers_cm-1": "200 261 276 471 508 689 849 1467 2106", "structure_Å": "Si1 0.00 0.00 0.98; H2 -0.08 0.24 2.45; H3 -0.49 -1.73 1.21; Si(s) -0.98 -1.90 -0.34; Ni(s) -1.73 0.53 -0.46; Si(s) 0.56 1.98 -0.39; Si(s) 1.94 -0.74 -0.22"}}, "doubts": ["Some of these results are doubtful; see the notes after them."], "notes_on_the_results": {"doubts": ["On a rigid slab the saddle has no imaginary mode, so its lowest one is left out of the rates.", "The top moves an atom of the slab by 0.78 Å, so it doesn't simply lie on the face as that was cut."]}, "run_times": ["a search for a fragment's poses with the learned potential PET-MAD (93 atoms): 233 s on 16 vCPUs (AMD EPYC).", "a search for a step's saddles with the learned potential PET-MAD (93 atoms): 1,000 s on 16 vCPUs (AMD EPYC).", "rev-vdW-DF2 search for a saddle and its ends in our DFT code, with the learned potential PET-MAD choosing the steps (93 atoms): 499 s on 16 vCPUs (AMD EPYC).", "rev-vdW-DF2 relaxation of a slab in our DFT code (90 atoms): 40 s on 16 vCPUs (AMD EPYC).", "rev-vdW-DF2 single point on a slab in our DFT code, with a search for lower electronic states, 3 runs (90 to 93 atoms): 27 to 371 s each on 16 vCPUs (AMD EPYC).", "r²SCAN+rVV10 single point on a slab in our DFT code, with a search for lower electronic states, 2 runs (90 to 93 atoms): 126 to 224 s each on 16 vCPUs (AMD EPYC).", "optB88-vdW single point on a slab in our DFT code, with a search for lower electronic states, 2 runs (90 to 93 atoms): 44 to 68 s each on 16 vCPUs (AMD EPYC).", "RPBE single point on a slab in our DFT code, with a search for lower electronic states, 2 runs (90 to 93 atoms): 29 to 49 s each on 16 vCPUs (AMD EPYC).", "searches for saddles and their ends with a learned potential, and not DFT (93 atoms): 9 s on one shared H100.", "rev-vdW-DF2 force constants of an adsorbate by finite differences in our DFT code (93 atoms): 272 s on 16 vCPUs (AMD EPYC)."]}